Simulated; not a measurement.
{"formula": "TaSe2", "space_group": "R3m", "property": "Bader charges", "method": {"name": "r²SCAN+rVV10, with Bader's analysis of the density", "program": "our DFT code", "known_error": "In our tests on over 100 crystals, our DFT code's and VASP's mean charges of an element differed by 0.01 e in the median, and by about 0.3 e at most, in perchlorates, where our DFT code's match a calculation with all the electrons."}, "notes": ["A Bader charge is not an oxidation state: in a salt it's usually smaller, and in an alloy it also counts how the atoms share the space.", "Our own script averages the atoms' charges, and gives any maximum of the density on a bond between two like atoms of a non-metal or metalloid to those atoms.", "The values leave out spin–orbit coupling.", "The remaining notes are on the crystal's structure and ground state.", "The ground state's two gaps alone don't show whether spin–orbit coupling has inverted the bands.", "The magnetic orders were compared without spin–orbit coupling, which is strong on Ta, and can change which is lowest.", "r²SCAN+rVV10 can choose the wrong magnetic order, or give one to a crystal that really has none."], "caution": "The crystal's structure or ground state is in some doubt; see the notes after the results.", "values": {"mean_charges_e": {"Ta": 1.64, "Se": -0.82}, "mean_basin_volumes_Å3": {"Ta": 13.9, "Se": 26.5}}, "structure": {"cell": {"a": 3.452, "c": 19.481}, "sites": [["Ta", "3a", 0, 0, 0], ["Se", "3a", 0, 0, 0.2479], ["Se", "3a", 0, 0, 0.419]], "relaxed_in": "r²SCAN+rVV10", "starting_structure": "a calculated one from the Materials Project"}, "ground_state": {"method": "r²SCAN+rVV10", "program": "our DFT code", "energy_above_hull_meV_per_atom": 0, "magnetic_order": "antiferromagnetic"}, "notes_on_the_results": {"notes": ["The remaining notes are on the crystal's structure and ground state.", "In its magnetic order, a distortion shifts atoms by up to 0.01 Å, which is averaged out in the structure that is given.", "Calculated moments can open a gap as narrow as this crystal's in one that is really a metal, as r²SCAN's do in TaSe₂, though a real gap may also be wider."]}, "run_times": {"this_property": ["Our DFT code, r²SCAN+rVV10 single point with Bader charges (12 atoms, 800 k-points, spin-polarised): 2.3 min on 16 vCPUs (AMD EPYC)."]}}